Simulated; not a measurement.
{"formula": "Na2NiSi4O10", "space_group": "P-1", "property": "band gap", "method": {"name": "HSE06, without phonons or spin–orbit coupling", "program": "dft", "known_error": "In our tests on 44 magnetic insulators of 3d metals, HSE06 missed the measured gap, mostly an edge of absorption, by 0.7 eV on average, and was usually too wide."}, "notes": ["The least direct gap is taken within one spin.", "Excitations within a partly filled d shell can absorb light far below this gap.", "The remaining notes are on the crystal's structure and ground state.", "r²SCAN+U can choose the wrong magnetic order, or give one to a crystal that really has none."], "caution": "The crystal's structure or ground state is in some doubt; see the notes after the results.", "values": {"band_gap_eV": 4.83, "gap_type": "between opposite spins", "valence_top_at": "Γ", "conduction_bottom_at": "Γ", "least_direct_gap_eV": 5.05, "least_direct_gap_at": "Γ", "sizes_of_the_largest_moments_within_atomic_spheres_μB": {"Ni": 1.72}}, "structure": {"cell": {"a": 6.95, "b": 7.613, "c": 9.761, "alpha": 101.11, "beta": 103.01, "gamma": 115.61}, "sites": [["Na", "2i", 0.1608, 0.256, 0.4778], ["Na", "2i", 0.2422, 0.7757, 0.9206], ["Ni", "2i", 0.2459, 0.1863, 0.0765], ["Si", "2i", 0.1056, 0.8593, 0.2397], ["Si", "2i", 0.2592, 0.5584, 0.3035], ["Si", "2i", 0.3111, 0.1195, 0.7491], ["Si", "2i", 0.4104, 0.7882, 0.6396], ["O", "2i", 0.0672, 0.8917, 0.081], ["O", "2i", 0.0772, 0.1286, 0.6838], ["O", "2i", 0.0886, 0.6358, 0.2267], ["O", "2i", 0.1533, 0.3183, 0.2292], ["O", "2i", 0.2483, 0.8946, 0.6386], ["O", "2i", 0.2881, 0.5999, 0.4807], ["O", "2i", 0.3483, 0.04, 0.3655], ["O", "2i", 0.3835, 0.1387, 0.9188], ["O", "2i", 0.4441, 0.7124, 0.7775], ["O", "2i", 0.4903, 0.2986, 0.702]], "relaxed_in": "r²SCAN+U (U = 2.4 eV on Ni)", "starting_structure": "a calculated one from the Materials Project"}, "ground_state": {"method": "r²SCAN+U", "program": "dft", "energy_above_hull_meV_per_atom": 7, "band_gap_eV": 3.68, "magnetic_order": "ferromagnetic", "kind_of_order_is_decided_in_this_method": false}, "notes_on_the_results": {"notes": ["The valence top is in the majority spin, and the conduction bottom in the other.", "The remaining notes are on the crystal's structure and ground state.", "The magnetic order is undecided, since the lowest states are too close to rank with confidence.", "The gap depends on the order: in r²SCAN+U and on the same k-points, another state, with opposed spins and no net moment, has a gap that is 0.07 eV wider."]}, "run_times": {"this_property": ["HSE06 single point with band energies (34 atoms, 18 k-points, bands at 7 k-points, spin-polarised): 2.5 min on 16 vCPUs (AMD EPYC)."]}}